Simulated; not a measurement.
{"formula": "Rh6Zn2B", "space_group": "Fm-3m", "property": "relaxed structure and formation energy", "method": {"name": "r²SCAN", "program": "dft", "known_error": "On alloys and other crystals with few anions or none in our tests, it missed measured formation enthalpies by 0.05 eV per atom and volumes by 1.5% on average. Its competing phases and elements may have used any of our builds. Put on one zero, their energies agreed within 0.13 meV per atom in nine of ten, but about one magnetic run in fifty ended in another state."}, "notes": ["A learned potential took the relaxation's first steps, and DFT finished it. No distortion of lower symmetry was looked for, except any that an order of spins or orbitals brings, so the crystal may be unstable against one.", "The hull is built from a list of measured and predicted phases of these elements, in the same method. Most of those were relaxed by a learned potential and then loosely by DFT, which in a few left the potential's cell as it was.", "In our tests the cohesive energies of 22 transition metals missed by 0.4 eV per atom on average, and a compound carries its elements' errors in proportion.", "The states at the Fermi level are averaged over about 0.1 eV.", "The formation energy is relative to fcc Rh, hcp Zn and α-rhombohedral B.", "Our list of phases has no other structure of this formula, so none was compared."], "values": {"formation_energy_eV_per_atom": -0.247, "energy_above_hull_meV_per_atom": 63, "cohesive_energy_eV_per_atom": 4.89, "band_gap_eV": 0.0, "states_at_fermi_level_per_eV_per_atom": 0.73, "unenhanced_sommerfeld_coefficient_mJ_per_K2_per_mol_of_atoms": 1.72, "density_g_per_cm3": 10.59, "volume_Å3_per_atom": 13.23, "magnetic_order": "none", "dimensions_of_bonding": 3, "is_polar": false, "nearest_neighbours_Å": {"Rh–B": 2.02, "Rh–Zn": 2.76}, "neighbours": {"Rh": "1 B at 2.02 Å, 8 Rh (4 at 2.66 and 4 at 2.86 Å) and 4 Zn at 2.76 Å", "Zn": "12 Rh at 2.76 Å [cuboctahedron]", "B": "6 Rh at 2.02 Å [BRh₆ octahedron]"}, "shortest_distances_of_other_pairs_Å": {"Zn–Zn": 3.9}, "lowest_mixture_of_other_formulas": [{"formula": "Rh2ZnB", "space_group": "Cmcm", "share_of_atoms": 0.444, "formation_energy_eV_per_atom": -0.48, "structure_is_from": "OQMD"}, {"formula": "Rh", "share_of_atoms": 0.333}, {"formula": "RhZn", "space_group": "Pm-3m", "share_of_atoms": 0.222, "formation_energy_eV_per_atom": -0.436, "structure_is_from": "the Materials Project"}], "energy_above_that_mixture_meV_per_atom": 63}, "structure": {"cell": {"a": 7.809}, "sites": [["Rh", "24e", 0.259, 0, 0], ["Zn", "8c", 0.25, 0.25, 0.25], ["B", "4a", 0, 0, 0]], "relaxed_in": "r²SCAN", "before_relaxation": {"source": "a calculated one from the Alexandria database", "space_group": "Fm-3m", "cell": {"a": 7.898}, "sites": [["Rh", "24e", 0.259, 0, 0], ["Zn", "8c", 0.25, 0.25, 0.25], ["B", "4a", 0, 0, 0]]}}, "notes_on_the_results": {"notes": ["No lower state came from starting with parallel spins."]}, "run_times": {"relaxation_and_ground_state": ["The learned potential PET-MAD, first guess at the structure, which DFT may not use (9 atoms): 13 s on 4 vCPUs (AMD EPYC).", "r²SCAN single point, 5 runs (9 atoms): from 5 s (7×7×7 k-mesh, light settings) to 7 s (4×4×4 k-mesh, spin-polarised) on 4 vCPUs (AMD EPYC), summing to 29 s.", "r²SCAN relaxation, 2 runs (9 atoms, 4 steps): 8 s (7×7×7 k-mesh) and 12 s (9×9×9 k-mesh) on 4 vCPUs (AMD EPYC).", "r²SCAN single point with band energies (9 atoms, 7×7×7 k-mesh, bands at 72 k-points): 11 s on 4 vCPUs (AMD EPYC).", "Together these used 4.9 vCPU-minutes."]}}